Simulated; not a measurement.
{"formula": "Ba2LuCrO6", "space_group": "Fm-3m", "property": "effective masses", "method": {"name": "r²SCAN+U without spin–orbit coupling or phonons, as the bare bands' conductivity masses, averaged over each edge's carriers at 300 K", "program": "The DFT code and BoltzTraP2 26.3.1"}, "notes": ["The distance to the next band is the least at one k-point, among the states within 0.1 eV of the edge.", "The masses are averaged over magnetic domains.", "A density-of-states mass is that of one band with both spins which would hold as many carriers.", "r²SCAN puts lutetium's filled 4f level too high, so it may form the valence top here or mix into it, where a real crystal's doesn't.", "The moments are held in their order, which a real crystal may have lost at 300 K. Another order, even of nearly the same energy, can halve or double a heavy mass.", "These masses can depend strongly on the U, and with the same U two codes differed by a quarter in one of our tests. Real carriers in such a crystal may hop as small polarons, which are left out.", "The remaining notes are on the crystal's structure and ground state.", "r²SCAN+U can choose the wrong magnetic order, or give one to a crystal that really has none."], "caution": "Some of these results are doubtful; see the notes after them.", "values": {"electron_mass_mₑ": 2.5, "electron_density_of_states_mass_mₑ": 2.8, "effective_density_of_conduction_states_at_300_K_per_cm3": 1.2e+20, "conduction_bottom_at": "Γ", "distance_to_the_next_conduction_band_of_its_spin_eV": 0.0, "distance_to_the_conduction_bottom_of_the_other_spin_eV": 1.0, "hole_mass_mₑ": 5.3, "hole_density_of_states_mass_mₑ": 8.6, "effective_density_of_valence_states_at_300_K_per_cm3": 6.3e+20, "valence_top_at": "L", "distance_to_the_next_valence_band_of_its_spin_eV": 0.36, "distance_to_the_valence_top_of_the_other_spin_eV": 0.39}, "structure": {"cell": {"a": 8.152}, "sites": [["Ba", "8c", 0.25, 0.25, 0.25], ["Lu", "4a", 0, 0, 0], ["Cr", "4b", 0.5, 0.5, 0.5], ["O", "24e", 0.2687, 0, 0]], "relaxed_in": "r²SCAN+U (U = 1 eV on Cr)", "starting_structure": "a calculated one from the Alexandria database"}, "ground_state": {"method": "r²SCAN+U", "program": "dft", "energy_above_hull_meV_per_atom": 82, "magnetic_order": "ferromagnetic"}, "notes_on_the_results": {"notes": ["Two bands of one spin meet at the conduction bottom, to within 5 meV.", "HSE06 puts the valence top at Γ, so the holes' masses may differ from these.", "The gap of these bands, 0.45 eV, is well under HSE06's, 1.81, but HSE06 can overstate the gaps of such compounds, so either may be the nearer.", "The real crystal may be a metal, without these band edges.", "The remaining notes are on the crystal's structure and ground state.", "In our tests on oxides of tetravalent or pentavalent Cr, so narrow a gap in r²SCAN with a U was typically a quarter of HSE06's. So it may be several times too narrow, though the only one that we could set against measurement was too wide."], "on_the_method": {"known_error": "We have no test on magnets or on bands as narrow as its holes', whose masses depend strongly on the functional and the U, and whose real carriers often hop as small polarons."}}, "run_times": {"this_property": ["r²SCAN+U single point with band energies, 6 runs (10 atoms, 8×8×8 k-mesh, spin-polarised): from 12 s (bands at 10 k-points) to 45 s (bands at 320 k-points) on 16 vCPUs (Intel Xeon), summing to 2.4 min.", "BoltzTraP2, band interpolation and Boltzmann transport (10 atoms, 15 bands, 549 irreducible k-points): 27 s on 4 vCPUs (Intel Xeon).", "Together these used 40 vCPU-minutes."]}}